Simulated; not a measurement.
{"material": "amorphous SiO₂/largely crystalline HfO₂ with an oxide layer of 75% La and 25% Al", "family": "dipole layers between amorphous silica and largely crystalline hafnia", "design": {"dopant": "La", "codopant": "Al", "share": 25}, "added_cations_1e14_per_cm2": {"Al": 1.81, "La": 5.44}, "method": "Learned potentials made this structure. NEP89 quenched the two films, and PET-MAD relaxed them, and then, with every mass set to 25 u, melted the middle of the stack at 5000 K, held it at 3200 K for 4.5 ps, cooled it to 1400 K in 9 ps and then to 100 K, and relaxed it. r²SCAN at 500 eV (PAW, Γ point, dipole correction) then relaxed it for up to 12 steps, towards 0.12 eV/Å. Atoms tagged 0 stayed where the potentials put them, and those tagged 2 moved as one body. The undoped stacks' and crystalline oxides' values were calculated beforehand in the DFT code, with the same PAW files. A threshold shift is the vacuum step of a blank, which is the same stack with a layer of HfO₂, less this stack's.", "check_against_measurements": "This method missed its check: for six elements, differences between mean shifts were 0.32 V off, where 0.25 was allowed and predicting no change gives 0.44. That supports a large change's direction, and not its size. The other quantities are unchecked. Measured with Al alone, in other stacks: +40 mV for each 10¹⁴/cm² (Suarez-Segovia et al., IEEE Electron Device Letters), and +0.12 V for 0.56 nm of its oxide (Zheng et al., IEEE Transactions on Electron Devices, 2022).", "limits": "There is no silicon channel, gate metal or fixed charge, and the layer was put at the interface by hand. The potentials have no explicit long-range electrostatics. PET-MAD's energies favour large dipoles more than r²SCAN's do, so it probably exaggerates differences between layers. The slab's free faces can set its gap. The melt's height is fixed by an assumed volume for each oxide, which the added thickness mostly repeats.", "note": "This is one small glass. Its step scatters from glass to glass by 0.6 to 1.2 V, depending on the layer, so only the mean of many is a prediction. A state's shares are as the DFT code divides it among the atoms, and another division would give other shares.", "zero_of_the_shifts": "The blank only adds HfO₂ to HfO₂, which should shift nothing, yet its vacuum step lies 0.26 ± 0.05 V from that of the stack with no layer, for an unknown cause. So the zero of these shifts is unsure by about that much, and those from the blank were mostly more negative than the measured ones.", "threshold_shift_of_all_cells_V": {"mean": -0.486, "standard_error": 0.073, "cells": 128, "mean_from_the_stack_with_no_layer": -0.221}, "r2SCAN": {"vacuum_step_hafnia_less_silica_eV": -1.044, "slab_gap_eV": 4.038, "highest_filled_state_shares": {"O": 0.95, "Si": 0.01, "Hf": 0.02, "La": 0.02, "Al": 0.0}, "lowest_empty_state_shares": {"O": 0.39, "Si": 0.0, "Hf": 0.6, "La": 0.0, "Al": 0.0}, "threshold_shift_V": -0.321, "largest_force_left_eV_per_angstrom": 0.786, "dopants": {"Al": {"effective_coordination_number": 4.41, "oxygen_bond_angstrom": 1.805, "share_of_its_oxygens_on_Si": 0.12, "share_of_its_oxygens_on_Hf": 0.5}, "La": {"effective_coordination_number": 5.8, "oxygen_bond_angstrom": 2.444, "share_of_its_oxygens_on_Si": 0.46, "share_of_its_oxygens_on_Hf": 0.46}}, "Si_O_Si_bridges": 41, "oxygens_on_one_Si": 14, "O_O_bonds": 0}, "structure_from_the_learned_potentials": {"cell_angstrom": [10.5, 10.5, 29.0], "elements": "O O O O O Si Si O Si Si Si Si O O O O O O Si O O O Si O Si Si O Si Si O O O O O O Si O O O O Si O O O O Si Si Si O O O Si Si Si O O O O O O O Si O O O Si O O Si Si O O Hf O O O Hf Hf O O O O Hf O O Hf O O Hf O Hf O O O Hf O O O O O Hf Hf O O O O O O O Hf O O O O O O O Hf Hf Hf Hf O O O O O Hf O O Hf Hf O O Hf Hf O O Hf Hf O Hf Hf O O O La O O O Al Al O La La O O O O O La O La La O", "tags": "00011101110100101100001110110011101000110001010010101100001001111000111112211211212111211122221112222112222221121112112221112222221211211211122111111111111111111111", "positions_angstrom": [[0.65, 7.372, 8.535], [7.923, 1.244, 8.764], [8.606, 9.774, 5.751], [2.511, 5.709, 11.24], [0.568, 9.32, 10.367], [7.615, 6.962, 9.921], [7.054, 9.508, 6.193], [5.893, 4.184, 12.522], [8.074, 2.833, 9.166], [6.208, 4.481, 10.976], [3.577, 5.791, 7.126], [3.834, 8.319, 15.508], [9.646, 9.429, 8.058], [1.666, 3.479, 5.199], [7.379, 5.674, 10.886], [0.365, 2.667, 7.297], [2.986, 7.094, 14.802], [4.884, 5.041, 10.203], [6.63, 6.561, 6.929], [2.725, 1.775, 6.82], [2.504, 6.864, 6.526], [7.392, 6.573, 8.373], [4.458, 0.432, 11.092], [2.871, 0.003, 10.822], [10.039, 2.215, 14.636], [6.426, 0.661, 8.501], [5.421, 0.553, 9.774], [10.267, 2.676, 11.522], [10.016, 9.482, 6.49], [9.395, 3.806, 5.426], [0.587, 4.051, 11.588], [9.263, 2.912, 10.264], [4.867, 9.489, 11.735], [0.58, 0.2, 6.307], [7.818, 9.526, 16.255], [1.262, 1.297, 7.31], [8.175, 3.65, 7.739], [7.003, 2.709, 5.5], [6.756, 3.303, 9.996], [4.506, 1.611, 12.134], [0.353, 3.848, 6.15], [1.536, 0.612, 8.738], [5.041, 6.431, 7.217], [6.834, 1.68, 16.497], [3.737, 4.37, 6.38], [5.09, 8.024, 11.098], [5.783, 1.675, 5.809], [3.136, 2.977, 5.815], [9.713, 2.362, 13.023], [4.432, 2.27, 5.082], [0.899, 6.332, 13.123], [7.929, 3.869, 6.152], [3.534, 5.891, 10.001], [1.385, 0.249, 10.277], [6.676, 9.743, 7.766], [6.801, 7.912, 6.024], [5.627, 1.62, 7.443], [6.175, 0.134, 5.367], [6.528, 8.056, 10.395], [0.434, 5.36, 6.767], [0.163, 8.031, 6.074], [10.202, 8.465, 9.26], [0.67, 1.385, 11.14], [9.02, 1.072, 15.214], [9.059, 7.68, 10.099], [0.928, 6.899, 6.98], [2.892, 5.455, 8.557], [7.207, 5.324, 6.042], [8.039, 0.611, 16.435], [1.553, 5.039, 12.416], [3.919, 7.509, 10.041], [2.377, 4.186, 13.531], [10.339, 2.506, 18.623], [1.571, 0.101, 21.905], [10.315, 8.206, 23.916], [6.802, 9.317, 19.912], [3.228, 7.878, 18.713], [3.318, 1.518, 22.389], [4.903, 8.947, 18.344], [8.695, 6.304, 18.246], [6.82, 0.148, 23.86], [1.601, 1.127, 18.12], [10.316, 6.766, 22.392], [5.23, 3.746, 17.952], [0.206, 8.996, 16.527], [8.535, 5.086, 19.777], [5.067, 7.881, 22.102], [6.78, 6.44, 20.216], [1.714, 10.49, 19.841], [3.335, 6.476, 20.257], [5.068, 9.354, 23.49], [8.579, 5.352, 21.906], [3.318, 0.149, 23.862], [8.564, 7.878, 22.104], [3.297, 2.503, 18.192], [3.246, 1.306, 20.244], [9.151, 8.813, 18.875], [6.814, 8.207, 23.918], [5.067, 2.632, 22.098], [6.819, 5.397, 23.861], [5.068, 4.104, 23.489], [1.565, 5.086, 19.746], [10.438, 6.447, 20.134], [10.32, 5.398, 23.866], [3.318, 5.399, 23.863], [3.318, 8.208, 23.916], [8.579, 0.101, 21.906], [1.57, 5.351, 21.906], [10.32, 0.146, 23.863], [10.431, 7.46, 18.097], [8.409, 6.244, 14.285], [8.568, 2.63, 22.103], [4.9, 6.248, 18.021], [10.328, 1.051, 20.174], [10.355, 3.851, 20.11], [1.567, 7.879, 22.105], [3.356, 9.274, 20.22], [1.565, 10.135, 15.616], [3.316, 6.769, 22.391], [6.815, 6.768, 22.392], [1.568, 9.354, 23.491], [1.786, 6.337, 18.088], [7.147, 5.218, 16.297], [3.174, 2.87, 16.258], [5.072, 0.105, 21.905], [10.32, 2.957, 23.913], [8.568, 9.353, 23.491], [6.816, 2.958, 23.915], [1.571, 2.629, 22.102], [1.57, 4.103, 23.49], [8.473, 10.344, 19.828], [3.32, 2.957, 23.915], [8.62, 3.5, 18.27], [5.11, 5.133, 19.786], [6.817, 1.52, 22.39], [4.952, 1.28, 18.364], [6.771, 3.955, 19.926], [8.571, 4.103, 23.49], [5.049, 10.358, 19.79], [10.209, 6.329, 16.214], [6.766, 2.455, 18.428], [10.319, 1.516, 22.389], [5.069, 5.354, 21.904], [3.34, 3.976, 19.676], [1.324, 3.746, 18.047], [6.874, 7.882, 17.95], [5.372, 7.886, 15.636], [8.707, 0.935, 17.994], [4.812, 7.12, 12.383], [5.478, 5.037, 16.788], [8.849, 5.216, 15.699], [6.912, 1.315, 20.146], [4.226, 2.827, 14.056], [9.463, 8.209, 14.736], [0.822, 9.335, 13.959], [0.976, 1.526, 15.008], [9.827, 3.694, 15.347], [3.386, 9.651, 14.593], [1.335, 8.728, 18.988], [6.127, 6.151, 13.989], [4.645, 4.847, 15.28], [2.415, 8.124, 12.764], [1.897, 5.047, 15.814], [2.899, 8.759, 16.794]]}, "structure_after_r2SCAN": {"cell_angstrom": [10.5, 10.5, 29.0], "elements": "O O O O O Si Si O Si Si Si Si O O O O O O Si O O O Si O Si Si O Si Si O O O O O O Si O O O O Si O O O O Si Si Si O O O Si Si Si O O O O O O O Si O O O Si O O Si Si O O Hf O O O Hf Hf O O O O Hf O O Hf O O Hf O Hf O O O Hf O O O O O Hf Hf O O O O O O O Hf O O O O O O O Hf Hf Hf Hf O O O O O Hf O O Hf Hf O O Hf Hf O O Hf Hf O Hf Hf O O O La O O O Al Al O La La O O O O O La O La La O", "tags": "00011101110100101100001110110011101000110001010010101100001001111000111112211211212111211122221112222112222221121112112221112222221211211211122111111111111111111111", "positions_angstrom": [[0.65, 7.372, 8.535], [7.923, 1.244, 8.764], [8.606, 9.774, 5.751], [2.607, 5.856, 11.174], [0.527, 9.341, 10.37], [7.658, 6.946, 9.913], [7.054, 9.508, 6.193], [5.98, 4.103, 12.475], [8.1, 2.826, 9.148], [6.242, 4.447, 10.943], [3.577, 5.791, 7.126], [4.011, 8.374, 15.321], [9.646, 9.429, 8.058], [1.666, 3.479, 5.199], [7.402, 5.658, 10.863], [0.365, 2.667, 7.297], [3.157, 7.154, 14.604], [4.928, 4.994, 10.145], [6.63, 6.561, 6.929], [2.725, 1.775, 6.82], [2.504, 6.864, 6.526], [7.392, 6.573, 8.373], [4.429, 0.372, 11.013], [2.856, -0.112, 10.771], [10.065, 2.424, 14.525], [6.426, 0.661, 8.501], [5.395, 0.491, 9.718], [10.368, 2.776, 11.404], [10.016, 9.482, 6.49], [9.395, 3.806, 5.426], [0.738, 4.123, 11.286], [9.33, 2.923, 10.173], [4.882, 9.462, 11.688], [0.58, 0.2, 6.307], [7.924, 9.537, 15.882], [1.262, 1.297, 7.31], [8.175, 3.65, 7.739], [7.003, 2.709, 5.5], [6.787, 3.263, 9.978], [4.452, 1.606, 11.964], [0.353, 3.848, 6.15], [1.536, 0.612, 8.738], [5.041, 6.431, 7.217], [6.903, 1.66, 16.177], [3.737, 4.37, 6.38], [5.201, 8.017, 11.041], [5.783, 1.675, 5.809], [3.136, 2.977, 5.815], [9.796, 2.643, 12.91], [4.432, 2.27, 5.082], [1.036, 6.236, 13.1], [7.929, 3.869, 6.152], [3.634, 5.919, 9.944], [1.374, 0.25, 10.274], [6.676, 9.743, 7.766], [6.801, 7.912, 6.024], [5.627, 1.62, 7.443], [6.175, 0.134, 5.367], [6.657, 8.118, 10.384], [0.434, 5.36, 6.767], [0.163, 8.031, 6.074], [10.208, 8.465, 9.253], [0.72, 1.41, 11.143], [9.062, 1.18, 14.906], [9.116, 7.621, 10.086], [0.928, 6.899, 6.98], [2.892, 5.455, 8.557], [7.207, 5.324, 6.042], [8.117, 0.612, 16.093], [1.682, 5.02, 12.245], [4.089, 7.513, 9.921], [2.474, 4.067, 13.282], [10.56, 2.33, 18.252], [1.784, -0.106, 21.555], [10.528, 7.999, 23.565], [7.046, 9.091, 19.609], [3.449, 7.673, 18.409], [3.531, 1.31, 22.038], [5.15, 8.685, 18.077], [8.986, 5.972, 17.611], [7.033, -0.059, 23.51], [1.706, 0.84, 17.786], [10.529, 6.559, 22.041], [5.251, 3.476, 17.676], [0.492, 9.212, 16.326], [8.744, 4.927, 19.394], [5.28, 7.674, 21.751], [7.064, 6.225, 19.815], [1.888, 10.26, 19.514], [3.515, 6.277, 19.952], [5.281, 9.147, 23.14], [8.792, 5.145, 21.555], [3.531, -0.059, 23.511], [8.778, 7.671, 21.753], [3.511, 2.145, 17.94], [3.402, 1.113, 19.846], [9.244, 8.599, 18.428], [7.027, 8.0, 23.568], [5.28, 2.425, 21.748], [7.032, 5.19, 23.51], [5.281, 3.896, 23.138], [1.79, 4.877, 19.37], [10.542, 6.236, 19.744], [10.534, 5.19, 23.515], [3.531, 5.192, 23.513], [3.532, 8.001, 23.566], [8.792, -0.106, 21.555], [1.783, 5.144, 21.556], [10.533, -0.061, 23.513], [10.679, 7.424, 17.729], [8.34, 6.604, 14.581], [8.781, 2.422, 21.753], [4.993, 6.057, 17.786], [10.52, 0.856, 19.82], [10.606, 3.655, 19.73], [1.78, 7.672, 21.754], [3.565, 9.088, 19.895], [1.915, 10.456, 15.55], [3.529, 6.561, 22.04], [7.028, 6.561, 22.041], [1.781, 9.146, 23.14], [1.987, 6.167, 17.749], [7.09, 5.027, 16.108], [3.471, 1.522, 15.955], [5.286, -0.102, 21.555], [10.533, 2.749, 23.562], [8.781, 9.145, 23.14], [7.029, 2.751, 23.564], [1.784, 2.422, 21.751], [1.783, 3.895, 23.14], [8.668, 10.162, 19.464], [3.533, 2.75, 23.564], [8.817, 3.318, 17.997], [5.254, 4.905, 19.486], [7.03, 1.312, 22.039], [5.247, 1.029, 18.142], [6.935, 3.767, 19.577], [8.784, 3.896, 23.14], [5.307, 10.087, 19.489], [10.528, 6.566, 15.853], [6.946, 2.278, 18.148], [10.532, 1.309, 22.038], [5.282, 5.146, 21.554], [3.518, 3.762, 19.451], [1.657, 3.474, 17.688], [7.051, 7.69, 17.497], [5.514, 7.829, 15.466], [8.783, 0.817, 17.664], [4.972, 7.067, 12.289], [5.454, 4.819, 16.592], [8.907, 5.406, 15.838], [7.164, 1.11, 19.857], [4.316, 2.549, 14.014], [9.7, 8.487, 14.554], [1.127, 9.621, 13.811], [0.981, 1.777, 14.978], [9.824, 3.88, 15.267], [3.654, 9.694, 14.408], [1.518, 8.476, 18.8], [6.191, 6.03, 13.931], [4.458, 4.615, 15.216], [2.515, 8.242, 12.65], [1.884, 5.266, 15.342], [3.106, 8.773, 16.631]]}, "run_times": ["melt and quench of 2 cells with the learned potential PET-MAD, 64 runs (164 atoms): 2,437 to 4,564 s each on 4 vCPUs (AMD EPYC, Intel Xeon).", "r²SCAN relaxation, 128 runs (164 atoms): 139 to 1,220 s each on 16 vCPUs (AMD EPYC, Intel Xeon).", "HSE06 single point, 4 runs (164 atoms): 522 to 1,167 s each on 16 vCPUs (AMD EPYC, Intel Xeon)."]}